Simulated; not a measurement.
{"fragment": "cyclo[C(CH3)CH2CH2CHCH]", "formula": "C6H9", "face": "Rh(111)", "about": "Part of a network of reactions for the thermal atomic layer deposition of Rh on itself. The slab was cut from the crystal at rev-vdW-DF2's lattice (a = 3.811 Å), and is 6.6 Å thick, with its lowest 50% of atoms held. In rev-vdW-DF2's tests of this slab with Cl, CO and an adatom, a finer k-mesh than the energies' moved an energy of adsorption by up to 0.01 eV (0.6%), a wider cell (where the site was the same) by 0.04 eV (2.1%), and more held layers by 0.06 eV (3.0%), where the percentages are of those energies' mean size. The clean slab has no moment in rev-vdW-DF2, but r²SCAN+rVV10 has a magnetic state that is 3 meV an atom lower, which isn't used.", "method": "Plane-wave PAW DFT. rev-vdW-DF2 made the structures and vibrations, from starts that learned potentials proposed, and r²SCAN+rVV10, optB88-vdW and RPBE are single points on those structures. optB88-vdW is close kin to rev-vdW-DF2, so their agreement shows little, and RPBE has no dispersion, so it binds large fragments too weakly. A star marks what is adsorbed. Each fragment is alone in its cell on a clean face, where a film that grows is crowded and rough. Energies are electronic, with no zero-point energy unless they say so. The slab is Rh64, with its lowest 32 atoms held, in a cell of 1.01 nm² by 25 Å, with a dipole correction. Its k-mesh is 2×2 shifted for structures and 3×3 shifted for energies, which are extrapolated from a Gaussian smearing of 0.2 eV. Each energy had a search for lower electronic states. rev-vdW-DF2's also tested for a magnet, and the other methods have spin only where it found one. Free molecules and solids were relaxed in rev-vdW-DF2 too, in cells and meshes of their own, and each method has one cutoff for them and the slab. Atoms count as bonded within 1.22 times the sum of their covalent radii plus 0.1 Å, and hollows of different stacking aren't told apart. Wavenumbers are with the slab held still, so by the reduced mass the stretch of a bond to one of its atoms is too low, by up to about half where that atom is much the lighter.", "search": "The learned potential PET-MAD relaxed 112 starts, which were made by docking it at random sites. It then tried 96 changes to the lowest. Another learned potential relaxed 144 more starts. DFT relaxed 3 of the proposed structures.", "known_errors": ["Against 9 binding energies of H, O and small molecules on Ru, Rh and Ir, derived from measurements, the mean absolute error was 0.33 eV (29% of the mean size) in rev-vdW-DF2, 0.49 (43%) in r²SCAN+rVV10, 0.33 (29%) in optB88-vdW and 0.29 (25%) in RPBE. In rev-vdW-DF2, all of them were too strong. RPBE's error is mostly that of NH₃ and two alkanes, which it binds too weakly or not at all. In rev-vdW-DF2, 7 differences between them of over 0.2 eV (0.61 on average) were 25% off, and 100% had the right sign. So rev-vdW-DF2 missed our pass mark (0.2 eV and 25%, with differences under 50% off and 85% right in sign). Trends between faces are barely tested. No measured case had a halogen, a precursor or a large ligand, or was on Mo or a compound.", "A random 75 early fragments were searched again, about three times as hard and from another seed. In rev-vdW-DF2 that found a state over 0.1 eV lower (3% of a mean formation energy) in 6 of them, by at most 0.8 eV. The larger ones among them had had about 50 to 65 starts on PET-MAD, where later ones have 112."], "first_starts_that_became_something_else_on_PET-MAD": {"cyclo[C(CH3)CCHCH2CH2]* + H*": 3, "cyclo[C(CH3)CH2CH2CCH]* + H*": 1}, "formation_energy_eV": {"reaction": "6 CH4(g) → cyclo[C(CH3)CH2CH2CHCH]* + 7.5 H2(g)", "rev-vdW-DF2": 4.01, "r²SCAN+rVV10": 4.38, "optB88-vdW": 4.06, "RPBE": 6.41, "range": "2.40 eV, 51% of their mean size (0.37 eV without RPBE)", "signs": "agree"}, "in_rev-vdW-DF2": {"bonded": "C to 1 Rh (×2); C to 2 Rh", "bonds_to_the_slab_Å": {"C5–Rh(s)": [2.15], "C6–Rh(s)": [2.31, 2.54], "C8–Rh(s)": [2.11]}, "own_bonds_Å": {"C1–C5": 1.5, "C5–C6": 1.44, "C6–C8": 1.46, "C8–C10": 1.53, "C5–C13": 1.52, "C10–C13": 1.54}, "bader_charge_e": -0.07, "bader_charges_e": {"C1": 0.02, "C5": -0.05, "C6": -0.14, "C8": -0.08, "C10": 0.01, "C13": 0.04}, "work_function_eV": {"clean": 5.43, "with_it": 4.38}, "d_band_centre_of_the_bonded_atoms_when_clean_eV": -1.77, "largest_move_of_a_slab_atom_Å": 0.19, "wavenumbers_cm-1": "59 87 96 189 197 230 257 289 348 412 504 573 699 742 805 826 878 885 921 951 968 994 1025 1076 1115 1167 1181 1206 1253 1277 1340 1349 1389 1406 1417 1422 2533 2824 2859 2885 2915 2943 2948 2958 3012", "poses_and_their_eV_above_it_on_the_structures_mesh": [["C to 1 Rh (×2); C to 2 Rh", 0.0], ["C to 1 Rh (×3)", 0.02]], "structure_Å": "C1 0.00 0.00 2.88; H2 -0.80 0.60 2.41; H3 -0.20 -0.03 3.97; H4 0.95 0.54 2.73; C5 0.06 -1.40 2.33; C6 -1.14 -2.14 2.01; H7 -2.14 -1.69 2.14; C8 -0.94 -3.58 2.15; H9 -1.75 -4.17 2.61; C10 0.48 -3.78 2.70; H11 1.17 -4.31 1.98; H12 0.48 -4.46 3.57; C13 1.01 -2.37 3.02; H14 2.07 -2.22 2.74; H15 0.94 -2.18 4.11; Rh(s) 0.13 -1.55 0.18; Rh(s) -2.60 -1.57 0.02; Rh(s) -1.20 -3.95 0.09"}, "run_times": ["a search for a fragment's poses with the learned potential PET-MAD (79 atoms): 688 s on 16 vCPUs (AMD EPYC).", "relaxations with a learned potential, and not DFT (79 atoms): 25 s on one shared H100.", "rev-vdW-DF2 relaxation of a slab, 4 runs (64 to 79 atoms): 27 to 292 s each on 16 vCPUs (AMD EPYC, Intel Xeon).", "rev-vdW-DF2 single point on a slab, with a search for lower electronic states, 4 runs (64 to 79 atoms): 18 to 266 s each on 16 vCPUs (AMD EPYC).", "r²SCAN+rVV10 single point on a slab, with a search for lower electronic states, 2 runs (64 to 79 atoms): 101 to 150 s each on 16 vCPUs (AMD EPYC).", "optB88-vdW single point on a slab, with a search for lower electronic states, 2 runs (64 to 79 atoms): 40 to 67 s each on 16 vCPUs (AMD EPYC).", "RPBE single point on a slab, with a search for lower electronic states, 2 runs (64 to 79 atoms): 29 to 45 s each on 16 vCPUs (AMD EPYC).", "rev-vdW-DF2 force constants of an adsorbate by finite differences in the DFT code, 3 runs (79 atoms): 410 to 1,205 s each on 16 vCPUs (AMD EPYC, Intel Xeon)."]}